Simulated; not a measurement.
{"formula": "LiZnAs", "space_group": "F-43m", "property": "piezoelectric response", "method": {"name": "r²SCAN, from the Berry phases and stresses of strained cells, the Born charges and the vibrations at Γ, at 0 K", "program": "dft", "known_error": "In our tests of r²SCAN on three crystals like wurtzite, d₃₃ was 2 to 20% from the measured one, and a soft crystal's coefficients, or those whose electrons' and atoms' parts largely cancel, can be much further off."}, "notes": ["The coefficients are the independent ones of one domain, in Voigt's notation, with x along a and y in the plane of a and b. e is for a held strain, and d for a free crystal. Both change sign in the inverted crystal.", "The remaining notes are on the crystal's structure and ground state.", "The gap in r²SCAN is typically 20 to 30% too narrow, by our tests."], "caution": "Some of these results are doubtful; see the notes after them.", "values": {"largest_longitudinal_e_C_per_m2": 0.79, "largest_longitudinal_d_pC_per_N": 7.6, "largest_shear_d_pC_per_N": 13.2, "size_of_hydrostatic_d_pC_per_N": 0.0, "largest_longitudinal_g_mV_m_per_N": 50.7, "largest_thickness_coupling_k2_percent": 3.3, "largest_shear_thickness_coupling_k2_percent": 6.0, "largest_clamped_film_e31f_C_per_m2": 0.68, "largest_harvesting_figure_GPa": 3.3, "e_C_per_m2": {"e14": 0.68}, "d_pC_per_N": {"d14": 13.2}, "elastic_constants_GPa": {"C11": 115, "C12": 34.2, "C44": 51.7}}, "structure": {"cell": {"a": 5.905}, "sites": [["Li", "4a", 0, 0, 0], ["Zn", "4b", 0.5, 0.5, 0.5], ["As", "4c", 0.25, 0.25, 0.25]], "relaxed_in": "r²SCAN", "starting_structure": "a calculated one from the Materials Project"}, "ground_state": {"method": "r²SCAN", "program": "dft", "energy_above_hull_meV_per_atom": 0, "magnetic_order": "none"}, "notes_on_the_results": {"notes": ["The longitudinal e is largest in size along [111], at +0.79 C/m². Of that, +0.59 comes from the electrons with the atoms held, and +0.20 from the atoms' shifts, to which the vibration at 333 cm⁻¹ (95% Li, by kinetic energy) gives +0.34.", "A plate's most nearly longitudinal thickness vibration has a coupling k² of up to 3.3%, with the plate's normal along [111]. Along it, the static permittivity with the cell held is 15.9, and the stiffness against stretching is 130 GPa. A shear thickness vibration's k² is up to 6.0%, with the normal along [110]. Its motion is along (x, y, z) = (0.00, 0.00, 1.00), with an e of 0.68 C/m² in size and a stiffness at zero field of 51.7 GPa. The static permittivity along that normal is 15.9.", "In a film that its substrate holds in the plane, the transverse coefficient e₃₁,f, which is the charge on its faces for a stretch in the plane, is up to 0.68 C/m² in size, with the film's normal along [001]. With that normal, e₃₁,f is −0.68 C/m² for a stretch along (x, y, z) = (0.71, −0.71, 0.00), against +0.68 for one across that. Of the −0.68, −0.51 comes from the electrons with the atoms held, and −0.17 from the atoms' shifts, to which the vibration at 333 cm⁻¹ (95% Li, by kinetic energy) gives −0.30. The harvesting figure e₃₁,f²/ε is up to 3.3 GPa, with the normal along [001], where the film's relative permittivity is 15.9.", "In size, the largest longitudinal d is 7.6 pC/N, along [111]. The largest voltage coefficient g of a plate with electrodes on its faces, which is d over the free crystal's permittivity, both along its normal, is 50.7 mV m/N, along [111]. The largest shear coefficient of any cut is 13.2 pC/N in size, with the field along [001], and the shear in the plane normal to the field. The crystal isn't polar, so an equal pressure on all sides gives no polarisation.", "A run warned that its k-mesh is coarse for the Berry phase, since the states at two neighbouring points overlap by only 0.78. So e and the figures that follow from it may be off, by an amount that we haven't tested.", "The remaining notes are on the crystal's structure and ground state.", "Learned potentials relaxed some other structures of this formula and put them higher, and DFT didn't calculate them, so one may still be lower."]}, "run_times": {"this_property": ["r²SCAN DFPT Γ-point phonons, permittivity and Born charges with their ground state (3 atoms, 432 k-points, 12×12×12 k-mesh for the density and further k-points of its own for the field's response): 18 s on 4 vCPUs (AMD EPYC).", "r²SCAN single point with Berry-phase polarisation, 3 runs (3 atoms, 8×8×8 k-mesh): 6 to 8 s each on 4 vCPUs (AMD EPYC), summing to 21 s.", "Together these used 2.6 vCPU-minutes."]}}